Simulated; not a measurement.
{"formula": "Y2Ir2Zn3", "space_group": "C2/m", "property": "relaxed structure and formation energy", "method": {"name": "r²SCAN", "program": "our DFT code", "known_error": "On alloys and other crystals with few anions or none in our tests, it missed measured formation enthalpies by 0.05 eV per atom and volumes by 1.5% on average. Its competing phases and elements may have used any of our builds. Put on one zero, their energies agreed within 0.13 meV per atom in nine of ten, but about one magnetic run in fifty ended in another state."}, "notes": ["A learned potential took the relaxation's first steps, and DFT finished it. No distortion of lower symmetry was looked for, except any that an order of spins or orbitals brings, so the crystal may be unstable against one.", "The values with spin–orbit coupling rest on a further run, with no atom moved. All the others leave it out. In our tests on six compounds, our DFT code and VASP differed by 0.01 eV per atom on average in the coupling's effect on the formation energy.", "The hull is built from a list of measured and predicted phases of these elements, in the same method. Most of those were relaxed by a learned potential and then loosely by DFT, which in a few left the potential's cell as it was.", "In our tests the cohesive energies of 22 transition metals missed by 0.4 eV per atom on average, and a compound carries its elements' errors in proportion.", "The states at the Fermi level are averaged over about 0.1 eV.", "A label such as Zn1 counts that element's sites, in the structure's order.", "The formation energy is relative to hcp Y (ferromagnetic in r²SCAN, unlike the real metal; the moments lower that metal by about 40 meV per Y atom), fcc Ir and hcp Zn.", "Our list of phases has no other structure of this formula, so none was compared."], "structure": {"cell": {"a": 9.741, "b": 4.124, "c": 6.969, "beta": 112.33}, "sites": [["Y", "4i", 0.352, 0, 0.2269], ["Ir", "4i", 0.3632, 0, 0.8035], ["Zn", "2a", 0, 0, 0], ["Zn", "4i", 0.1387, 0, 0.4429]], "relaxed_in": "r²SCAN", "before_relaxation": {"source": "a calculated one from the Alexandria database", "space_group": "C2/m", "cell": {"a": 9.802, "b": 4.174, "c": 6.999, "beta": 112.02}, "sites": [["Y", "4i", 0.3514, 0, 0.2257], ["Ir", "4i", 0.3622, 0, 0.8034], ["Zn", "2a", 0, 0, 0], ["Zn", "4i", 0.1358, 0, 0.4431]]}}, "values": {"formation_energy_eV_per_atom": -0.649, "energy_above_hull_meV_per_atom": 25, "cohesive_energy_eV_per_atom": 4.49, "band_gap_eV": 0.0, "states_at_fermi_level_per_eV_per_atom": 0.46, "unenhanced_sommerfeld_coefficient_mJ_per_K2_per_mol_of_atoms": 1.09, "density_g_per_cm3": 9.73, "volume_Å3_per_atom": 18.5, "magnetic_order": "none", "formation_energy_with_spin_orbit_eV_per_atom": -0.638, "band_gap_with_spin_orbit_eV": 0.0, "states_at_fermi_level_with_spin_orbit_per_eV_per_atom": 0.46, "dimensions_of_bonding": 3, "is_polar": false, "nearest_neighbours_Å": {"Ir–Zn": 2.55, "Y–Ir": 2.86}, "neighbours": {"Y": "4 Ir (1 at 2.86, 2 at 2.89 and 1 at 2.99 Å), 8 Zn at 2.99 to 3.33 Å and 2 Y at 3.66 Å", "Ir": "5 Zn (2 at 2.55, 1 at 2.63 and 2 at 2.68 Å), 4 Y (1 at 2.86, 2 at 2.89 and 1 at 2.99 Å) and 1 Ir at 3.01 Å", "Zn1": "4 Ir at 2.55 Å, 2 Zn at 2.86 Å and 6 Y (2 at 3.18 and 4 at 3.25 Å) [distorted icosahedron]", "Zn2": "3 Ir (1 at 2.63 and 2 at 2.68 Å), 4 Zn (1 at 2.86, 2 at 2.88 and 1 at 3.09 Å) and 5 Y (1 at 2.99, 2 at 3.07 and 2 at 3.33 Å)"}, "lowest_mixture_of_other_formulas": [{"formula": "YIrZn", "space_group": "Pnma", "share_of_atoms": 0.714, "formation_energy_eV_per_atom": -0.75, "structure_is_by_analogy": true}, {"formula": "YIrZn4", "space_group": "F-43m", "share_of_atoms": 0.286, "formation_energy_eV_per_atom": -0.487, "structure_is_from": "Alexandria"}], "energy_above_that_mixture_meV_per_atom": 25}, "notes_on_the_results": {"notes": ["No lower state came from starting with parallel or opposed spins."]}, "run_times": {"relaxation_and_ground_state": ["The learned potential PET-MAD, first guess at the structure, which DFT may not use (7 atoms): 12 s on 4 vCPUs (Intel Xeon).", "Our DFT code, r²SCAN single point, 9 runs (7 atoms): from 9 s (240 k-points, light settings) to 30 s (240 k-points, spin-polarised, light settings) on 4 vCPUs (AMD EPYC), summing to 2.1 min.", "Our DFT code, r²SCAN single point, 5 runs: from 8 s (7 atoms, 720 k-points) to 21 s (14 atoms, 144 k-points, spin-polarised, light settings) on 16 vCPUs (AMD EPYC), summing to 77 s.", "Our DFT code, r²SCAN relaxation (7 atoms, 288 k-points, 6 steps): 12 s on 16 vCPUs (AMD EPYC).", "Our DFT code, r²SCAN single point with band energies (7 atoms, 400 k-points, bands at 501 k-points): 12 s on 16 vCPUs (AMD EPYC).", "Our DFT code, r²SCAN single point with density of states (7 atoms, 196 k-points, 1,568-point k-mesh for the density of states): 9 s on 16 vCPUs (AMD EPYC).", "Our DFT code, r²SCAN+SOC single point with density of states (7 atoms, 196 k-points, 1,568-point k-mesh for the density of states): 29 s on 16 vCPUs (AMD EPYC).", "Together these used 46 vCPU-minutes."]}}